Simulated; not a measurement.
{"material": "amorphous Si₀.₉Mg₀.₁O₁.₉ on monolayer WS₂", "family": "amorphous insulators on monolayer channels", "design": {"channel": "WS2", "host": "Si", "guest": "Mg", "share": 0.1, "nitrogen": 0}, "what": "one periodic stack of amorphous Si₀.₉Mg₀.₁O₁.₉ and monolayer WS₂, with two interfaces", "formula": "Mg4W12H8O88S24Si40", "method": "A stack is periodic, with one perfect trigonal prismatic sheet of 12 formula units between the two faces of a film of the insulator. The film was melted and quenched alone by the learned potential PET-MAD, with every mass set to 25 u, and four hydrogens on each face, which extra anions balance (two H₂O in an oxide). Restraints kept it within 21 Å, the anions apart, and each hydrogen on an anion near its face. That potential, with D3's dispersion, laid the sheet on the film and set the stack's height. Then r²SCAN+rVV10 relaxed its atoms for up to about eight steps at Γ, and r²SCAN at one other k-point lined up the sheet and the film's middle by the potentials at their atoms. The insulator's edges are medians over 6 cells of the glass alone, which PET-MAD quenched and r²SCAN relaxed. They are from PBE0 with 1/ε∞ of exact exchange, in one snapshot of PET-MAD's zero-point and 300 K vibrations. The sheet is cut from the 2H crystal, as r²SCAN+rVV10 relaxes that. Its edges are the free sheet's in HSE06, each moved as spin–orbit coupling moves r²SCAN's. The code is our DFT code, but for the crystal, the spin–orbit shifts and the glass's ε∞, which are VASP's.", "check_against_measurements": {"summary": "This method failed its check, against 20 barriers for holes by photoemission on MoS₂ and WS₂ of one or more layers. A change of insulator was 1.31 eV off (root mean square), where 0.5 was allowed and predicting no change gives 1.28. The values were 1.0 eV off, and the worst, one each of TiO₂ and ZnO, 2.5 eV. Three changes of channel on silica were 0.95 eV off, against 0.57. Six conduction edges by internal photoemission were from 0.4 eV too low to 1.4 eV too high. These figures are from before hydrogen was tethered to the anions in the melt. The channel's gap, which the barrier for electrons subtracts, is unchecked, as are the density, the permittivity and the bonds.", "properties": {}}, "caveats": ["The barriers rest on the dipoles of the film's faces, which the potential and the assumed amount of hydrogen set, and the standard errors leave that out. The potential feels no long-range field, and nothing keeps a film unpolarised. So a stack's barriers are for the film's middle, between faces whose own can differ by 2 eV. An insulator that is grown on a sheet may meet it quite differently, and its screening of the sheet's gap isn't included.", "A stack has a gap if r²SCAN gives it over 0.3 eV at its one k-point. The others are averaged in, and the mean is unsound if they are the majority.", "By our own rule, a cell is partly crystallised if its cations' strongest Bragg peak is over half a perfect crystal's. Glassy ones have 0.15 to 0.4 of it, and some lie between.", "The hybrid's gaps of these glasses can miss those of real films by about 2 eV either way. Silica's is 9.9 eV against a measured 8.9 (Afanas'ev and Stesmans, 2000).", "The quick quench leaves defects in some films, such as molecules of water, or silicon with under four anions."], "against_photoemission": "This very pair wasn't compared. In the check's SiO₂ on monolayer WS₂, the barrier for holes is 0.97 eV above one group's measured value. In the check's SiO₂ on multilayer WS₂, the insulator's conduction edge over the channel's valence edge is 0.59 eV above one group's measured value, and the barrier for holes is 0.85 eV above one group's measured value. This design may miss by another amount.", "this_stack": {"electron_barrier_ev": 2.879, "hole_barrier_ev": 3.895, "r2scan_gap_at_one_k_point_ev": 2.428}, "mean_of_all_stacks": {"electron_barrier_ev": 2.472, "hole_barrier_ev": 4.305, "percent_with_a_gap": 100.0}, "partly_crystallised": false, "strongest_bragg_peak_of_the_cations": 0.165, "closest_pair_across_without_hydrogen": {"atoms": "S–Mg", "angstrom": 2.74}, "hydrogens_on_no_anion": 0, "oxygens_with_two_or_more_hydrogens": 2, "silicons_with_under_four_anions": 0, "quench_ps": 13.8, "structure_from_learned_potential": {"lattice_angstrom": [[10.97, 0.0, 0.0], [-5.485, 9.5, 0.0], [0.0, 0.0, 27.963]], "sites_fractional": [["W", 0.1807, 0.6807, 0.0495], ["S", 0.8464, 0.3478, 0.9937], ["S", 0.8486, 0.3478, 0.1056], ["W", 0.3476, 0.0143, 0.0499], ["S", 0.0138, 0.6811, 0.9943], ["S", 0.0152, 0.6805, 0.106], ["W", 0.1804, 0.1804, 0.0496], ["S", 0.85, 0.8472, 0.9953], ["S", 0.8461, 0.8488, 0.1055], ["W", 0.3458, 0.5128, 0.0492], ["S", 0.0145, 0.1806, 0.9929], ["S", 0.0141, 0.1817, 0.1052], ["W", 0.5139, 0.8479, 0.0491], ["S", 0.1808, 0.5148, 0.9932], ["S", 0.1796, 0.5132, 0.1048], ["W", 0.5134, 0.347, 0.05], ["S", 0.1804, 0.0132, 0.9941], ["S", 0.1819, 0.0153, 0.1062], ["W", 0.6798, 0.6802, 0.0497], ["S", 0.3474, 0.3471, 0.9936], ["S", 0.3465, 0.3479, 0.1056], ["W", 0.849, 0.0161, 0.0491], ["S", 0.5134, 0.6801, 0.9938], ["S", 0.5117, 0.6806, 0.1043], ["W", 0.681, 0.182, 0.05], ["S", 0.3473, 0.8475, 0.9935], ["S", 0.348, 0.8473, 0.1051], ["W", 0.8474, 0.5143, 0.0501], ["S", 0.5143, 0.1811, 0.994], ["S", 0.5138, 0.1806, 0.106], ["W", 0.0159, 0.8478, 0.0507], ["S", 0.6804, 0.5141, 0.9942], ["S", 0.6802, 0.515, 0.1059], ["W", 0.0136, 0.347, 0.0489], ["S", 0.6813, 0.0159, 0.994], ["S", 0.6819, 0.0137, 0.105], ["O", 0.2272, 0.6627, 0.6926], ["O", 0.145, 0.4453, 0.8656], ["O", 0.6505, 0.0775, 0.7579], ["O", 0.0017, 0.7576, 0.5023], ["O", 0.8033, 0.08, 0.5798], ["Si", 0.2005, 0.3706, 0.6059], ["O", 0.9642, 0.4811, 0.6914], ["O", 0.4077, 0.7652, 0.2836], ["O", 0.6045, 0.8156, 0.5957], ["O", 0.9556, 0.9216, 0.2917], ["Si", 0.9536, 0.0546, 0.2645], ["Si", 0.3701, 0.7088, 0.7221], ["Si", 0.2202, 0.3435, 0.4162], ["Si", 0.1078, 0.5372, 0.6617], ["Si", 0.6193, 0.8306, 0.8627], ["O", 0.0142, 0.6908, 0.7525], ["O", 0.2949, 0.3064, 0.7336], ["Si", 0.5143, 0.1057, 0.3482], ["O", 0.3371, 0.6621, 0.1971], ["O", 0.6786, 0.896, 0.4949], ["O", 0.1969, 0.452, 0.4457], ["O", 0.1674, 0.2375, 0.8242], ["Si", 0.5727, 0.6843, 0.3728], ["O", 0.326, 0.3432, 0.6175], ["O", 0.7041, 0.0098, 0.6669], ["O", 0.4144, 0.9895, 0.3867], ["Si", 0.823, 0.3917, 0.5596], ["Mg", 0.1943, 0.1057, 0.7186], ["Si", 0.3286, 0.0127, 0.2593], ["O", 0.3792, 0.3604, 0.4074], ["Si", 0.9999, 0.0585, 0.4056], ["Si", 0.4331, 0.4561, 0.7256], ["Si", 0.7288, 0.2007, 0.4763], ["O", 0.9789, 0.4269, 0.5357], ["O", 0.5277, 0.4438, 0.6822], ["O", 0.6656, 0.8482, 0.3522], ["O", 0.8155, 0.0559, 0.2887], ["O", 0.103, 0.203, 0.2769], ["O", 0.8115, 0.3289, 0.4388], ["Si", 0.7679, 0.402, 0.8233], ["Si", 0.6064, 0.0685, 0.8137], ["O", 0.7696, 0.7387, 0.5456], ["Si", 0.2145, 0.3354, 0.3085], ["Si", 0.9023, 0.7124, 0.5512], ["O", 0.0772, 0.2311, 0.5828], ["O", 0.4662, 0.8704, 0.7045], ["O", 0.0546, 0.9556, 0.7577], ["O", 0.5644, 0.0506, 0.5985], ["O", 0.6719, 0.1155, 0.3526], ["Si", 0.0626, 0.9061, 0.3275], ["Si", 0.6112, 0.691, 0.5653], ["O", 0.9163, 0.4708, 0.8535], ["O", 0.2446, 0.488, 0.2875], ["Si", 0.0193, 0.8938, 0.6423], ["O", 0.3286, 0.1313, 0.2252], ["O", 0.189, 0.6988, 0.8465], ["O", 0.5792, 0.1551, 0.6811], ["Si", 0.9635, 0.5264, 0.7465], ["O", 0.5272, 0.2859, 0.6101], ["O", 0.0871, 0.0111, 0.3718], ["Si", 0.1323, 0.5537, 0.5575], ["O", 0.4421, 0.808, 0.4507], ["O", 0.6444, 0.7151, 0.836], ["O", 0.4345, 0.9623, 0.8213], ["O", 0.7989, 0.7148, 0.7684], ["Si", 0.9523, 0.7974, 0.7417], ["Si", 0.9482, 0.0755, 0.5813], ["O", 0.7749, 0.3182, 0.6116], ["O", 0.6658, 0.2307, 0.8328], ["Si", 0.4157, 0.8112, 0.2272], ["Si", 0.4256, 0.9457, 0.4427], ["O", 0.9236, 0.027, 0.2096], ["O", 0.1429, 0.4119, 0.653], ["O", 0.096, 0.5955, 0.6088], ["O", 0.0118, 0.7542, 0.3514], ["Si", 0.8443, 0.9991, 0.488], ["Si", 0.7557, 0.0192, 0.3423], ["O", 0.5686, 0.0829, 0.4613], ["O", 0.1845, 0.6716, 0.5159], ["O", 0.9369, 0.977, 0.6245], ["O", 0.5688, 0.9045, 0.2079], ["O", 0.1583, 0.3301, 0.3616], ["O", 0.9213, 0.7851, 0.6839], ["O", 0.1718, 0.0066, 0.6596], ["O", 0.1999, 0.6697, 0.3449], ["O", 0.9529, 0.0139, 0.529], ["O", 0.2717, 0.9022, 0.4653], ["O", 0.2388, 0.4953, 0.5663], ["O", 0.0044, 0.7977, 0.5947], ["O", 0.7108, 0.2729, 0.5238], ["Si", 0.3104, 0.6368, 0.3184], ["Si", 0.3529, 0.7885, 0.8293], ["Si", 0.492, 0.4074, 0.6267], ["O", 0.5297, 0.5077, 0.7732], ["O", 0.9342, 0.4858, 0.356], ["O", 0.8923, 0.0955, 0.3764], ["O", 0.6992, 0.501, 0.835], ["Mg", 0.7358, 0.9122, 0.1898], ["Si", 0.4726, 0.3807, 0.3598], ["O", 0.5944, 0.5493, 0.3556], ["Si", 0.5992, 0.0283, 0.7039], ["Si", 0.0812, 0.5272, 0.8372], ["O", 0.7008, 0.8573, 0.9135], ["O", 0.4505, 0.7674, 0.8688], ["Si", 0.6708, 0.6097, 0.8021], ["Si", 0.5463, 0.7561, 0.4736], ["O", 0.411, 0.629, 0.359], ["Si", 0.6634, 0.9799, 0.6102], ["O", 0.8926, 0.9408, 0.4424], ["O", 0.8052, 0.4226, 0.7664], ["O", 0.831, 0.542, 0.5572], ["O", 0.5681, 0.5514, 0.5957], ["O", 0.4697, 0.0794, 0.2936], ["Mg", 0.0183, 0.4378, 0.4572], ["Si", 0.133, 0.7521, 0.4787], ["Mg", 0.7688, 0.3328, 0.3738], ["O", 0.6798, 0.9879, 0.8399], ["O", 0.5906, 0.6901, 0.4298], ["O", 0.3611, 0.7184, 0.7794], ["O", 0.1161, 0.1861, 0.4373], ["Si", 0.6085, 0.2025, 0.6251], ["O", 0.3653, 0.3326, 0.3135], ["O", 0.5029, 0.6531, 0.5195], ["O", 0.075, 0.6485, 0.4301], ["O", 0.0696, 0.4977, 0.7795], ["O", 0.844, 0.1472, 0.4797], ["O", 0.2052, 0.9527, 0.2987], ["O", 0.6523, 0.6971, 0.2018], ["O", 0.3242, 0.8927, 0.2254], ["Si", 0.0527, 0.638, 0.3693], ["O", 0.5517, 0.2757, 0.3612], ["O", 0.4147, 0.5923, 0.7103], ["H", 0.6752, 0.6391, 0.1817], ["H", 0.2636, 0.5821, 0.2136], ["H", 0.5513, 0.6577, 0.1984], ["H", 0.3165, 0.202, 0.2412], ["H", 0.1005, 0.14, 0.8176], ["H", 0.1432, 0.3619, 0.8513], ["H", 0.2172, 0.2747, 0.7937], ["H", 0.7367, 0.7946, 0.9189]]}, "structure_after_r2scan": {"lattice_angstrom": [[10.97, 0.0, 0.0], [-5.485, 9.5, 0.0], [0.0, 0.0, 27.963]], "sites_fractional": [["W", 0.1947, 0.6888, 0.0481], ["S", 0.86, 0.3559, 0.9919], ["S", 0.8622, 0.3563, 0.1044], ["W", 0.3615, 0.0225, 0.0484], ["S", 0.0281, 0.6893, 0.9923], ["S", 0.0288, 0.6884, 0.1048], ["W", 0.1942, 0.1885, 0.0481], ["S", 0.8644, 0.8555, 0.9932], ["S", 0.86, 0.8556, 0.1043], ["W", 0.3593, 0.5209, 0.0479], ["S", 0.0283, 0.1889, 0.9913], ["S", 0.0281, 0.1898, 0.1039], ["W", 0.5274, 0.8555, 0.0477], ["S", 0.194, 0.5225, 0.9915], ["S", 0.1926, 0.5205, 0.1038], ["W", 0.5274, 0.3555, 0.0484], ["S", 0.1945, 0.0215, 0.9923], ["S", 0.1955, 0.0232, 0.1048], ["W", 0.6935, 0.6885, 0.0479], ["S", 0.3609, 0.3549, 0.9919], ["S", 0.3603, 0.3553, 0.1044], ["W", 0.8624, 0.0233, 0.0476], ["S", 0.5255, 0.6871, 0.992], ["S", 0.526, 0.6881, 0.1032], ["W", 0.6947, 0.1901, 0.0486], ["S", 0.3609, 0.856, 0.9918], ["S", 0.3617, 0.8558, 0.1041], ["W", 0.8615, 0.5227, 0.0484], ["S", 0.5282, 0.1893, 0.9923], ["S", 0.5276, 0.1892, 0.1047], ["W", 0.0295, 0.8557, 0.049], ["S", 0.6944, 0.522, 0.9921], ["S", 0.6942, 0.5229, 0.1045], ["W", 0.0273, 0.3553, 0.0475], ["S", 0.6948, 0.0243, 0.9923], ["S", 0.6956, 0.0214, 0.1039], ["O", 0.2249, 0.6631, 0.6928], ["O", 0.143, 0.4442, 0.8655], ["O", 0.6472, 0.0754, 0.7587], ["O", 0.9964, 0.7536, 0.5016], ["O", 0.8007, 0.079, 0.5804], ["Si", 0.1976, 0.3682, 0.6065], ["O", 0.9617, 0.4791, 0.6917], ["O", 0.4096, 0.7644, 0.2847], ["O", 0.6024, 0.8149, 0.5964], ["O", 0.9517, 0.9199, 0.2927], ["Si", 0.9513, 0.0539, 0.2656], ["Si", 0.3676, 0.7077, 0.7226], ["Si", 0.2169, 0.3409, 0.4173], ["Si", 0.1055, 0.5368, 0.6622], ["Si", 0.6181, 0.8275, 0.8626], ["O", 0.0079, 0.6873, 0.7531], ["O", 0.2854, 0.3022, 0.7318], ["Si", 0.5109, 0.1029, 0.3489], ["O", 0.3529, 0.6702, 0.1969], ["O", 0.6738, 0.8932, 0.4959], ["O", 0.1934, 0.4503, 0.4463], ["O", 0.1447, 0.2297, 0.8204], ["Si", 0.5702, 0.6824, 0.3739], ["O", 0.3255, 0.3443, 0.6174], ["O", 0.7035, 0.0106, 0.6677], ["O", 0.4107, 0.9855, 0.3871], ["Si", 0.8182, 0.3885, 0.56], ["Mg", 0.1817, 0.1009, 0.7181], ["Si", 0.3252, 0.0111, 0.2604], ["O", 0.3758, 0.3581, 0.4087], ["Si", 0.996, 0.0562, 0.4072], ["Si", 0.4252, 0.4518, 0.726], ["Si", 0.724, 0.1983, 0.4768], ["O", 0.9732, 0.422, 0.5363], ["O", 0.5238, 0.4414, 0.6835], ["O", 0.6639, 0.8467, 0.3535], ["O", 0.8156, 0.0574, 0.2905], ["O", 0.1024, 0.2007, 0.278], ["O", 0.8068, 0.3258, 0.4392], ["Si", 0.7648, 0.3993, 0.8234], ["Si", 0.6043, 0.0663, 0.8147], ["O", 0.7659, 0.7363, 0.5452], ["Si", 0.2124, 0.3336, 0.3098], ["Si", 0.8982, 0.7092, 0.5508], ["O", 0.0751, 0.2253, 0.5852], ["O", 0.4646, 0.8687, 0.7044], ["O", 0.0391, 0.9488, 0.7561], ["O", 0.5621, 0.0495, 0.5993], ["O", 0.6684, 0.1128, 0.3535], ["Si", 0.0588, 0.9044, 0.3284], ["Si", 0.6089, 0.6899, 0.5662], ["O", 0.914, 0.4705, 0.8533], ["O", 0.2424, 0.486, 0.2888], ["Si", 0.0133, 0.8877, 0.6419], ["O", 0.3255, 0.1269, 0.225], ["O", 0.1877, 0.6978, 0.8471], ["O", 0.5763, 0.1533, 0.6819], ["Si", 0.9598, 0.5234, 0.747], ["O", 0.5261, 0.2859, 0.6109], ["O", 0.0816, 0.0067, 0.3733], ["Si", 0.1267, 0.549, 0.5578], ["O", 0.4383, 0.8048, 0.4512], ["O", 0.6411, 0.7122, 0.8348], ["O", 0.4327, 0.9602, 0.8225], ["O", 0.7858, 0.7031, 0.7653], ["Si", 0.9416, 0.789, 0.7406], ["Si", 0.9439, 0.0714, 0.5823], ["O", 0.7726, 0.316, 0.6122], ["O", 0.6637, 0.2284, 0.8338], ["Si", 0.4195, 0.8157, 0.2288], ["Si", 0.4218, 0.9425, 0.4432], ["O", 0.9221, 0.0294, 0.2106], ["O", 0.1416, 0.4122, 0.6532], ["O", 0.0928, 0.593, 0.6089], ["O", 0.0086, 0.7508, 0.3509], ["Si", 0.8394, 0.9966, 0.489], ["Si", 0.7534, 0.018, 0.3437], ["O", 0.564, 0.0799, 0.4619], ["O", 0.1777, 0.6661, 0.5159], ["O", 0.927, 0.9675, 0.6245], ["O", 0.5727, 0.9183, 0.2113], ["O", 0.1546, 0.3261, 0.3628], ["O", 0.9157, 0.7749, 0.6824], ["O", 0.1646, 0.0028, 0.6593], ["O", 0.1985, 0.6692, 0.3445], ["O", 0.9497, 0.0129, 0.5295], ["O", 0.2681, 0.8995, 0.466], ["O", 0.2324, 0.4895, 0.5658], ["O", 0.0022, 0.7952, 0.5937], ["O", 0.7049, 0.2705, 0.5242], ["Si", 0.3099, 0.6356, 0.3189], ["Si", 0.3519, 0.7865, 0.8302], ["Si", 0.4905, 0.4071, 0.6278], ["O", 0.5177, 0.4994, 0.7745], ["O", 0.9341, 0.4824, 0.3572], ["O", 0.8889, 0.0942, 0.3783], ["O", 0.695, 0.4975, 0.8344], ["Mg", 0.7351, 0.9221, 0.1892], ["Si", 0.4694, 0.379, 0.3611], ["O", 0.5923, 0.5473, 0.357], ["Si", 0.5971, 0.0267, 0.7049], ["Si", 0.0791, 0.5269, 0.8374], ["O", 0.7031, 0.8537, 0.9126], ["O", 0.4495, 0.7645, 0.8694], ["Si", 0.6625, 0.603, 0.8015], ["Si", 0.542, 0.7529, 0.4747], ["O", 0.4085, 0.6272, 0.3602], ["Si", 0.6613, 0.9792, 0.6113], ["O", 0.8881, 0.938, 0.4436], ["O", 0.802, 0.4174, 0.7666], ["O", 0.8266, 0.539, 0.5571], ["O", 0.5683, 0.5518, 0.5972], ["O", 0.4673, 0.0788, 0.2943], ["Mg", 0.0141, 0.4362, 0.4562], ["Si", 0.1291, 0.7493, 0.4789], ["Mg", 0.7646, 0.3323, 0.3743], ["O", 0.6778, 0.9849, 0.8401], ["O", 0.5869, 0.6869, 0.4311], ["O", 0.3598, 0.7177, 0.7798], ["O", 0.1131, 0.1836, 0.4387], ["Si", 0.606, 0.2012, 0.6261], ["O", 0.363, 0.3318, 0.3149], ["O", 0.4988, 0.6505, 0.5208], ["O", 0.0736, 0.6478, 0.4299], ["O", 0.0681, 0.4977, 0.7797], ["O", 0.8385, 0.1443, 0.4805], ["O", 0.2036, 0.9557, 0.3004], ["O", 0.6559, 0.7107, 0.2038], ["O", 0.3191, 0.8874, 0.2281], ["Si", 0.0516, 0.6366, 0.3692], ["O", 0.5476, 0.2728, 0.3625], ["O", 0.4101, 0.5896, 0.7105], ["H", 0.6876, 0.6523, 0.1886], ["H", 0.2705, 0.5878, 0.2087], ["H", 0.5547, 0.664, 0.1986], ["H", 0.291, 0.1864, 0.2368], ["H", 0.0762, 0.1333, 0.8128], ["H", 0.1332, 0.3576, 0.8511], ["H", 0.1986, 0.2691, 0.791], ["H", 0.7434, 0.7939, 0.9159]]}, "definitions": "The barrier for holes is the channel's valence edge less the insulator's, and that for electrons is the insulator's conduction edge less the channel's. By our own rule, the glass's valence edge passes over one filled level for every 20 anions, which in oxides usually puts it 0.2 to 0.7 eV under the highest, and with nitrogen can put it further. Its conduction edge passes over up to as many empty levels that are spread over fewer than ten atoms.", "run_times": ["r²SCAN and HSE06 on the channel in our DFT code, 2 runs (3 to 12 atoms): 22 to 28 s each on 16 vCPUs (AMD EPYC, Intel Xeon).", "melt, quench and vibrations of the glass with PET-MAD, 6 runs (116 atoms): 1,085 to 1,237 s each on 4 vCPUs (Intel Xeon).", "r²SCAN relaxation of the glass in our DFT code, 6 runs (116 atoms): 180 to 485 s each on 16 vCPUs (AMD EPYC, Intel Xeon).", "levels of the glass in our DFT code, once with HSE06 and twice with dielectric-dependent PBE0, 6 runs (116 atoms): 208 to 313 s each on 16 vCPUs (AMD EPYC).", "melt and quench of the film with PET-MAD, 16 runs (140 atoms): 2,086 to 3,187 s each on 4 vCPUs (AMD EPYC).", "relaxation of the sheet on the film with PET-MAD and D3, 16 runs (176 atoms): 417 to 777 s each on 4 vCPUs (AMD EPYC).", "r²SCAN+rVV10 relaxation of the stack in our DFT code, 16 runs (176 atoms): 68 to 147 s each on 16 vCPUs (AMD EPYC, Intel Xeon)."]}